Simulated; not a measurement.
{"formula": "CoPtSbO6", "space_group": "P4_2nm", "property": "magnetic ordering temperature, exchange couplings and magnons", "method": {"name": "r²SCAN+U (U = 2.3 eV on Co) fit to collinear orders' energies, with a classical Monte Carlo", "program": "The DFT code and UppASD 6.0.2", "known_error": "On oxides and fluorides with a U it was mostly too low, and came within a quarter of the measured ordering temperature for 7 of 9 in our first test but only 1 of 11 in a second, where it gave 0.1 to 2 times the measured one, and it was far too high for a ferromagnetic iodide."}, "notes": ["These values belong to the calculated collinear order, which may well not be the real one, and another order would have others.", "The couplings are from the energies of collinear orders, with the relaxed crystal held. 12 runs were made, in cells of up to 36 atoms. The k-meshes have 50 to 100 points.", "The model leaves out anisotropy, which can hold a collinear order against a small gain.", "The Curie–Weiss temperature is much rougher than an ordering temperature, and can have the wrong sign where couplings compete.", "A coupling's neighbours are the number of such pairs that an atom of its first site has, on average.", "With the same couplings, quantum spins S would have mean-field and Curie–Weiss temperatures (S + 1)/S times as large as these classical ones.", "With a U the couplings and magnons may still be too strong. Classical spins order too low, which can hide that in the temperature.", "The values leave out spin–orbit coupling.", "The remaining notes are on the crystal's structure and ground state.", "In our tests on oxides, the gap in r²SCAN with a U missed measured ones by 0.5 eV on average, and was about as often too wide as too narrow.", "r²SCAN+U can choose the wrong magnetic order, or give one to a crystal that really has none."], "caution": "Some of these results are doubtful; see the notes after them.", "values": {"neel_temperature_K": null, "mean_field_temperature_K": null, "curie_weiss_temperature_K": -93, "model_keeps_the_order": false, "magnon_bandwidth_meV": null, "mean_spins_with_what_they_induce_μB": {"Co": 4.0}, "chief_couplings": [{"pair": "Co–Co", "distance_Å": 4.57, "neighbours": 4, "spins": "half opposed", "J_meV": -1.07}, {"pair": "Co–Co", "distance_Å": 5.68, "neighbours": 4, "spins": "half opposed", "J_meV": -1.29}, {"pair": "Co–Co", "distance_Å": 5.68, "neighbours": 4, "spins": "half opposed", "J_meV": -0.33}, {"pair": "Co–Co", "distance_Å": 6.47, "neighbours": 2, "spins": "opposed", "J_meV": -6.68}]}, "structure": {"cell": {"a": 4.573, "c": 9.337}, "sites": [["Co", "2a", 0, 0, 0], ["Pt", "2a", 0, 0, 0.335], ["Sb", "2a", 0, 0, 0.6698], ["O", "4c", 0.1917, 0.1917, 0.1668], ["O", "4c", 0.1927, 0.1927, 0.8354], ["O", "4c", 0.1945, 0.1945, 0.503]], "relaxed_in": "r²SCAN+U (U = 2.3 eV on Co)", "starting_structure": "a guess, made by putting other elements into another crystal's structure, and relaxing or resizing it with learned potentials"}, "ground_state": {"method": "r²SCAN+U", "program": "dft", "energy_above_hull_meV_per_atom": 12, "magnetic_order": "antiferromagnetic", "kind_of_order_is_decided_in_this_method": false}, "notes_on_the_results": {"notes": ["They are fitted to E = −Σ J e·e over pairs of unit vectors, so a positive J favours parallel spins. There are 4 couplings, out to 6.5 Å, which take in those of longer bonds. The fit has no separate term for one bond within that reach, at 6.47 Å, so its coupling is either missing or taken in by others. The fit misses the energies by 0.04 meV per spin, where those energies span 19 meV per spin.", "All of one atom's couplings add up to: Co +13.4 meV. In such a sum each counts as positive where it favours this order. In the model, parallel spins lie 19 meV per spin above this order, with the structure held.", "Cooled in UppASD, the model ends in a spiral or canted state, 0.19 meV per spin below this order. That gain is 2.8% of the cooled state's energy. In that state the Co–Co pairs at 5.68 Å that are parallel in this order have a mean cosine of −0.12, and the Co–Co pairs at 5.68 Å that are opposed in this order have a mean cosine of −0.12.", "In a classical Monte Carlo (UppASD) the cooled state orders at 6.0 K, against 53 K in mean field. Since that state isn't the collinear order that was calculated, neither of its temperatures is given as a value. In one direction its order has next to no stiffness, since its layers or chains are hardly coupled or since couplings cancel, and a lone layer or chain of such spins never quite orders. So the Monte Carlo's figure is only an estimate: the temperature at which the order spreads across the finite sample that was simulated, or across one of its layers. Whether and where the real crystal orders would depend on its anisotropy and on quantum fluctuations, which are left out."]}, "run_times": {"this_property": ["r²SCAN+U single point, 10 runs (36 atoms, spin-polarised): from 26 s (75 k-points) to 51 s (60 k-points) on 16 vCPUs (AMD EPYC), summing to 6.4 min.", "r²SCAN+U single point, 2 runs (18 atoms, 100 k-points, spin-polarised): 35 to 45 s each on 4 vCPUs (AMD EPYC).", "UppASD, classical Heisenberg Monte Carlo temperature scan with the model's ground state (4 spins and 28 couplings per cell, supercells of some thousands of spins): 55 s on 16 vCPUs (AMD EPYC).", "Together these used 2.0 vCPU-hours."]}}